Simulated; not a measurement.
{"material": "amorphous SiO₂/largely crystalline HfO₂ with an oxide layer of 50% Al and 50% Ce, at 10.9×10¹⁴ cations/cm²", "family": "thinner and thicker dipole layers between amorphous silica and largely crystalline hafnia", "design": {"dopant": "Al", "codopant": "Ce", "share": 50, "cations": 12}, "added_cations_1e14_per_cm2": {"Al": 5.44, "Ce": 5.44}, "method": "Learned potentials made this structure. NEP89 quenched the two films, and PET-MAD relaxed them, and then, with every mass set to 25 u, melted the middle of the stack at 5000 K, held it at 3200 K for 4.5 ps, cooled it to 1400 K in 9 ps and then to 100 K, and relaxed it. r²SCAN at 500 eV (PAW, Γ point, dipole correction) then relaxed it for up to 12 steps, towards 0.12 eV/Å. Atoms tagged 0 stayed where the potentials put them, and those tagged 2 moved as one body. The undoped stacks' and crystalline oxides' values were calculated beforehand in the DFT code, with the same PAW files. A threshold shift is the vacuum step of a blank, which is the same stack with a layer of HfO₂, less this stack's. The blank's layer has as many cations as this one. What HSE06 adds to the blank is taken from a blank with eight. No cell was tested for whether bonds still join the silica to the hafnia.", "check_against_measurements": "At this dose the method failed its check. With La, Al and Y, mean shifts from the blank were 0.37 V off, where predicting no shift gives 0.29, though the three came out in the measured order. From the stack with no layer, which wasn't the check's zero, they were 0.20 V off. The measured values were interpolated or scaled from other doses, and the other elements and quantities are unchecked at this one. Measured with Al alone, in other stacks: +40 mV for each 10¹⁴/cm² (Suarez-Segovia et al., IEEE Electron Device Letters), and +0.12 V for 0.56 nm of its oxide (Zheng et al., IEEE Transactions on Electron Devices, 2022). No measured shift was compared for Ce.", "limits": "There is no silicon channel, gate metal or fixed charge, and the layer was put at the interface by hand. The potentials have no explicit long-range electrostatics. PET-MAD's energies favour large dipoles more than r²SCAN's do, so it probably exaggerates differences between layers. The slab's free faces can set its gap. The melt's height is fixed by an assumed volume for each oxide, which the added thickness mostly repeats.", "note": "This is one small glass. Its step scatters from glass to glass by 0.6 to 1.2 V, depending on the layer, so only the mean of many is a prediction. A state's shares are as the DFT code divides it among the atoms, and another division would give other shares.", "zero_of_the_shifts": "The blank only adds HfO₂ to HfO₂, which should shift nothing, yet its vacuum step lies 0.41 ± 0.05 V from that of the stack with no layer, for an unknown cause. So the zero of these shifts is unsure by about that much, and those from the blank were mostly more negative than the measured ones.", "threshold_shift_of_all_cells_V": {"mean": -0.475, "standard_error": 0.065, "cells": 122, "mean_from_the_stack_with_no_layer": -0.058}, "r2SCAN": {"vacuum_step_hafnia_less_silica_eV": -1.247, "slab_gap_eV": 1.083, "highest_filled_state_shares": {"O": 0.91, "Si": 0.01, "Hf": 0.01, "Al": 0.01, "Ce": 0.06}, "lowest_empty_state_shares": {"O": 0.04, "Si": 0.0, "Hf": 0.0, "Al": 0.0, "Ce": 0.96}, "threshold_shift_V": -0.745, "largest_force_left_eV_per_angstrom": 0.109, "dopants": {"Al": {"effective_coordination_number": 4.53, "oxygen_bond_angstrom": 1.813, "share_of_its_oxygens_on_Si": 0.39, "share_of_its_oxygens_on_Hf": 0.64}, "Ce": {"effective_coordination_number": 4.79, "oxygen_bond_angstrom": 2.228, "share_of_its_oxygens_on_Si": 0.52, "share_of_its_oxygens_on_Hf": 0.48}}, "Si_O_Si_bridges": 35, "oxygens_on_one_Si": 26, "O_O_bonds": 0}, "structure_from_the_learned_potentials": {"cell_angstrom": [10.5, 10.5, 31.0], "elements": "O O Si O Si Si Si O O O O Si O O O O O O O Si O Si O Si O Si Si O O Si O Si O O O O O Si O O Si O Si Si O O Si O O O O Si Si O O O Si O Si O O O O O O O O Si O Si Si O Hf O O Hf O Hf O O Hf O Hf O O O O O Hf Hf O O Hf O O O O Hf O O Hf O O O O O O O Hf Hf O O O O Hf O Hf O Hf Hf O O Hf Hf Hf O O Hf O O Hf O Hf O O O O Hf O Hf O O O O Al O O O O O O O O Ce O O O O O O Al O O Ce Al Al Al O Ce Al O O Ce Ce O Ce O", "tags": "011100011011011010010101011011011011110001000101111110110001100010011101221111111222212112211211212112111122122121222221122211212222211122112121111111111111111111111111111111111", "positions_angstrom": [[1.367, 3.552, 9.266], [3.13, 4.542, 10.935], [7.081, 4.573, 9.747], [2.784, 7.145, 14.836], [2.68, 0.043, 7.471], [1.785, 3.06, 7.77], [7.221, 2.867, 6.154], [5.601, 0.528, 13.635], [8.84, 9.358, 11.153], [1.906, 1.447, 7.703], [6.203, 9.238, 11.634], [6.122, 9.517, 13.244], [5.672, 4.278, 8.858], [8.88, 5.258, 15.175], [6.353, 4.08, 14.071], [3.459, 10.0, 8.817], [4.704, 5.55, 12.728], [0.466, 3.497, 6.844], [2.461, 7.602, 8.796], [8.89, 5.936, 13.755], [6.526, 1.433, 5.753], [1.683, 6.772, 16.022], [8.234, 2.994, 7.507], [7.35, 9.959, 10.787], [9.153, 5.465, 6.777], [4.226, 6.744, 17.376], [8.49, 2.016, 10.807], [6.089, 9.77, 6.987], [7.228, 1.036, 11.074], [9.698, 2.753, 18.806], [8.081, 5.749, 9.095], [10.183, 10.207, 10.588], [9.609, 1.115, 9.991], [5.876, 3.805, 6.367], [1.105, 5.935, 10.99], [4.849, 6.343, 18.769], [6.634, 4.883, 11.267], [1.515, 4.384, 10.66], [10.291, 7.312, 8.09], [7.688, 7.738, 7.565], [4.943, 3.433, 7.678], [0.914, 10.322, 15.05], [8.811, 6.591, 7.898], [9.366, 3.856, 6.624], [3.839, 0.305, 6.323], [3.661, 8.156, 10.933], [5.399, 0.698, 6.72], [0.77, 3.34, 11.652], [9.494, 4.85, 12.714], [7.373, 6.339, 13.257], [0.329, 10.496, 12.02], [10.142, 3.378, 12.81], [6.319, 5.172, 12.852], [5.242, 8.067, 8.777], [0.076, 2.858, 14.262], [8.071, 3.302, 9.979], [3.756, 8.474, 9.348], [8.5, 3.417, 5.235], [6.584, 8.789, 8.155], [9.888, 3.463, 17.38], [9.79, 7.294, 13.597], [1.533, 9.385, 7.174], [3.312, 3.668, 7.468], [7.314, 9.8, 9.204], [4.525, 2.829, 12.283], [0.505, 9.265, 9.567], [5.182, 1.82, 7.91], [2.256, 10.157, 14.146], [0.514, 7.902, 16.212], [3.749, 4.201, 12.406], [1.046, 8.33, 8.353], [2.7, 1.016, 13.454], [8.526, 9.608, 24.231], [5.028, 0.544, 25.758], [7.246, 3.241, 16.544], [8.107, 7.294, 18.679], [1.675, 9.377, 22.096], [6.5, 1.808, 18.34], [8.703, 1.517, 21.613], [8.935, 8.994, 18.009], [10.345, 2.824, 21.637], [10.273, 5.476, 23.949], [1.521, 4.357, 24.235], [3.276, 0.22, 23.946], [3.274, 5.468, 23.94], [3.131, 4.208, 16.949], [10.276, 0.225, 23.938], [4.96, 6.78, 21.538], [5.234, 5.11, 20.291], [6.776, 6.944, 25.331], [1.524, 0.542, 25.759], [5.092, 0.366, 18.77], [1.602, 0.241, 20.314], [1.521, 2.984, 25.709], [8.461, 4.056, 22.134], [7.859, 5.769, 17.564], [5.02, 2.986, 25.713], [5.304, 4.004, 15.97], [3.273, 2.942, 23.753], [9.119, 0.202, 15.705], [6.726, 2.466, 21.687], [8.523, 5.796, 25.765], [6.509, 3.425, 19.96], [1.452, 4.071, 22.082], [4.935, 5.971, 16.109], [3.504, 4.1, 19.874], [10.274, 8.199, 23.752], [6.774, 8.197, 23.748], [6.844, 7.742, 21.705], [10.275, 6.946, 25.337], [5.025, 5.794, 25.754], [8.612, 6.69, 22.095], [10.276, 2.949, 23.751], [6.406, 0.762, 16.567], [3.276, 6.941, 25.328], [3.275, 8.194, 23.744], [10.276, 1.692, 25.333], [6.776, 0.225, 23.941], [6.776, 1.69, 25.336], [3.16, 2.87, 21.529], [10.352, 9.689, 20.28], [8.526, 0.543, 25.759], [1.525, 9.608, 24.23], [3.275, 1.691, 25.337], [10.44, 9.636, 16.907], [6.658, 0.824, 20.384], [8.524, 8.238, 25.704], [3.363, 8.12, 21.634], [5.024, 8.236, 25.702], [8.527, 2.984, 25.706], [5.024, 4.353, 24.234], [6.776, 5.472, 23.943], [8.525, 4.36, 24.236], [2.97, 1.725, 19.684], [2.6, 1.787, 17.128], [5.041, 4.053, 22.093], [1.527, 8.236, 25.703], [5.026, 9.607, 24.23], [4.215, 2.673, 15.012], [8.471, 10.361, 20.369], [1.527, 5.795, 25.76], [1.397, 10.097, 18.197], [6.77, 2.946, 23.755], [7.165, 8.699, 19.95], [3.312, 3.038, 18.355], [2.592, 6.812, 17.388], [8.54, 1.576, 18.705], [4.616, 8.292, 16.921], [4.765, 1.546, 21.707], [2.569, 4.449, 13.486], [5.256, 8.333, 13.856], [7.658, 9.707, 13.774], [3.395, 9.612, 20.191], [1.863, 3.412, 15.438], [1.035, 5.358, 15.687], [9.589, 6.597, 19.77], [7.104, 6.063, 20.264], [5.045, 3.039, 17.824], [1.506, 1.546, 21.855], [8.952, 2.33, 12.343], [4.956, 0.101, 20.625], [3.422, 9.774, 15.237], [5.208, 9.342, 21.994], [7.549, 1.331, 15.02], [4.206, 8.16, 15.186], [4.292, 1.687, 13.547], [8.581, 4.481, 16.654], [1.899, 6.918, 21.165], [2.535, 6.982, 12.294], [8.637, 5.324, 20.833], [9.476, 3.922, 19.957], [1.894, 8.895, 13.154], [9.868, 9.362, 13.562], [3.482, 10.44, 17.477], [8.38, 9.321, 22.099], [0.009, 7.764, 21.521], [0.338, 1.956, 19.654]]}, "structure_after_r2SCAN": {"cell_angstrom": [10.5, 10.5, 31.0], "elements": "O O Si O Si Si Si O O O O Si O O O O O O O Si O Si O Si O Si Si O O Si O Si O O O O O Si O O Si O Si Si O O Si O O O O Si Si O O O Si O Si O O O O O O O O Si O Si Si O Hf O O Hf O Hf O O Hf O Hf O O O O O Hf Hf O O Hf O O O O Hf O O Hf O O O O O O O Hf Hf O O O O Hf O Hf O Hf Hf O O Hf Hf Hf O O Hf O O Hf O Hf O O O O Hf O Hf O O O O Al O O O O O O O O Ce O O O O O O Al O O Ce Al Al Al O Ce Al O O Ce Ce O Ce O", "tags": "011100011011011010010101011011011011110001000101111110110001100010011101221111111222212112211211212112111122122121222221122211212222211122112121111111111111111111111111111111111", "positions_angstrom": [[1.367, 3.552, 9.266], [3.28, 4.346, 10.913], [7.088, 4.588, 9.725], [3.089, 7.158, 14.761], [2.68, 0.043, 7.471], [1.785, 3.06, 7.77], [7.221, 2.867, 6.154], [6.019, 0.585, 13.712], [8.94, 9.411, 11.138], [1.906, 1.447, 7.703], [6.392, 9.236, 11.758], [6.513, 9.554, 13.36], [5.672, 4.278, 8.858], [9.11, 5.502, 15.037], [6.441, 4.496, 14.078], [3.459, 10.0, 8.817], [4.797, 5.737, 12.577], [0.466, 3.497, 6.844], [2.461, 7.602, 8.796], [9.136, 6.047, 13.556], [6.526, 1.433, 5.753], [1.97, 6.846, 15.942], [8.234, 2.994, 7.507], [7.439, 9.961, 10.787], [9.153, 5.465, 6.777], [4.427, 6.893, 17.456], [8.528, 2.034, 10.799], [6.089, 9.77, 6.987], [7.283, 1.042, 11.055], [10.128, 2.852, 18.69], [8.081, 5.749, 9.095], [10.253, 10.255, 10.582], [9.678, 1.168, 9.995], [5.876, 3.805, 6.367], [1.297, 5.834, 11.027], [5.086, 6.433, 18.802], [6.69, 5.003, 11.223], [1.662, 4.272, 10.691], [10.291, 7.312, 8.09], [7.688, 7.738, 7.565], [4.943, 3.433, 7.678], [1.383, 10.552, 15.036], [8.811, 6.591, 7.898], [9.366, 3.856, 6.624], [3.839, 0.305, 6.323], [3.683, 8.176, 10.939], [5.399, 0.698, 6.72], [0.94, 3.26, 11.73], [9.606, 4.829, 12.597], [7.649, 6.532, 13.031], [0.503, 10.525, 11.973], [10.24, 3.359, 12.809], [6.454, 5.452, 12.767], [5.242, 8.067, 8.777], [0.1, 2.923, 14.31], [8.066, 3.318, 9.997], [3.756, 8.474, 9.348], [8.5, 3.417, 5.235], [6.584, 8.789, 8.155], [10.238, 3.561, 17.237], [10.19, 7.29, 13.321], [1.533, 9.385, 7.174], [3.312, 3.668, 7.468], [7.314, 9.8, 9.204], [4.94, 2.957, 12.332], [0.505, 9.265, 9.567], [5.182, 1.82, 7.91], [2.668, 10.206, 14.107], [0.858, 8.055, 15.964], [4.008, 4.235, 12.367], [1.046, 8.33, 8.353], [3.183, 0.984, 13.318], [9.03, 9.665, 24.151], [5.532, 0.601, 25.678], [7.57, 3.379, 16.373], [8.6, 7.356, 18.597], [2.152, 9.436, 22.009], [6.915, 1.906, 18.326], [9.187, 1.602, 21.529], [9.459, 9.02, 17.901], [10.822, 2.906, 21.538], [10.778, 5.533, 23.87], [2.026, 4.414, 24.155], [3.78, 0.277, 23.867], [3.779, 5.525, 23.86], [3.549, 4.36, 16.853], [10.78, 0.282, 23.859], [5.454, 6.849, 21.51], [5.684, 5.198, 20.258], [7.28, 7.001, 25.252], [2.028, 0.599, 25.68], [5.552, 0.433, 18.715], [2.098, 0.294, 20.2], [2.026, 3.041, 25.629], [8.955, 4.136, 22.041], [8.246, 5.832, 17.501], [5.525, 3.043, 25.633], [5.551, 4.167, 15.931], [3.778, 2.999, 23.673], [9.561, 0.22, 15.661], [7.196, 2.546, 21.616], [9.027, 5.853, 25.686], [6.957, 3.496, 19.865], [1.936, 4.131, 21.992], [5.169, 6.267, 16.1], [3.959, 4.168, 19.824], [10.779, 8.256, 23.672], [7.279, 8.254, 23.668], [7.337, 7.809, 21.633], [10.78, 7.003, 25.257], [5.529, 5.852, 25.674], [9.097, 6.758, 22.005], [10.78, 3.006, 23.672], [6.887, 0.827, 16.556], [3.78, 6.998, 25.248], [3.779, 8.25, 23.664], [10.781, 1.749, 25.253], [7.281, 0.282, 23.861], [7.28, 1.747, 25.257], [3.622, 2.916, 21.452], [10.835, 9.77, 20.156], [9.031, 0.6, 25.679], [2.029, 9.664, 24.15], [3.78, 1.748, 25.257], [10.938, 9.756, 16.856], [7.138, 0.893, 20.327], [9.029, 8.295, 25.625], [3.851, 8.191, 21.567], [5.529, 8.293, 25.622], [9.031, 3.041, 25.627], [5.529, 4.41, 24.154], [7.28, 5.529, 23.863], [9.03, 4.416, 24.157], [3.426, 1.797, 19.559], [2.792, 2.017, 17.087], [5.549, 4.114, 22.016], [2.032, 8.293, 25.623], [5.531, 9.664, 24.151], [4.639, 2.642, 15.06], [8.959, 10.442, 20.319], [2.031, 5.852, 25.681], [1.984, 10.15, 18.074], [7.274, 3.003, 23.676], [7.692, 8.764, 19.873], [3.678, 3.175, 18.297], [2.79, 6.894, 17.361], [8.973, 1.67, 18.592], [4.777, 8.46, 17.051], [5.233, 1.611, 21.613], [2.871, 4.393, 13.51], [5.801, 8.346, 14.09], [8.076, 9.78, 13.786], [3.886, 9.698, 20.155], [2.084, 3.463, 15.448], [1.288, 5.434, 15.656], [10.07, 6.658, 19.681], [7.557, 6.134, 20.171], [5.386, 3.026, 17.736], [1.974, 1.609, 21.734], [9.037, 2.328, 12.334], [5.44, 0.153, 20.56], [3.822, 9.729, 15.155], [5.722, 9.408, 21.913], [7.999, 1.433, 15.015], [4.604, 8.044, 15.261], [4.716, 1.752, 13.544], [8.922, 4.607, 16.486], [2.391, 6.992, 21.093], [2.602, 6.98, 12.324], [9.105, 5.402, 20.74], [9.921, 4.004, 19.849], [2.131, 8.961, 13.18], [10.256, 9.392, 13.612], [3.988, 10.712, 17.291], [8.889, 9.39, 22.016], [0.493, 7.841, 21.433], [0.791, 2.048, 19.51]]}, "run_times": ["melt and quench of 2 cells with the learned potential PET-MAD, 64 runs (177 atoms): 2,208 to 4,843 s each on 4 vCPUs (AMD EPYC, Intel Xeon).", "r²SCAN relaxation, 127 runs (177 atoms): 506 to 12,526 s each on 16 vCPUs (AMD EPYC, Intel Xeon).", "HSE06 single point, 4 runs (177 atoms): 598 to 713 s each on 16 vCPUs (AMD EPYC).", "r²SCAN relaxation, with no result as it passed its time limit: 21,604 s on 16 vCPUs (AMD EPYC)."]}